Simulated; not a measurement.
{"formula": "ZrTiCS", "space_group": "P6_3mc", "property": "Bader charges", "method": {"name": "r²SCAN, with Bader's analysis of the density", "program": "our DFT code", "known_error": "In our tests on over 100 crystals, our DFT code's and VASP's mean charges of an element differed by 0.01 e in the median, and by about 0.3 e at most, in perchlorates, where our DFT code's match a calculation with all the electrons."}, "notes": ["A Bader charge is not an oxidation state: in a salt it's usually smaller, and in an alloy it also counts how the atoms share the space.", "Our own script averages the atoms' charges, and gives any maximum of the density on a bond between two like atoms of a non-metal or metalloid to those atoms.", "Electrons between the atoms, as in an electride, count as an atom's unless the density has a maximum there."], "structure": {"cell": {"a": 3.323, "c": 11.706}, "sites": [["Zr", "2b", "1/3", "2/3", 0], ["Ti", "2b", "1/3", "2/3", 0.3005], ["C", "2a", 0, 0, 0.3911], ["S", "2b", "1/3", "2/3", 0.6577]], "relaxed_in": "r²SCAN", "starting_structure": "a calculated one from the Open Quantum Materials Database"}, "values": {"mean_charges_e": {"Zr": 1.79, "Ti": 1.66, "C": -2.11, "S": -1.35}, "mean_basin_volumes_Å3": {"Zr": 12.4, "Ti": 9.0, "C": 14.3, "S": 20.3}}, "ground_state": {"method": "r²SCAN", "program": "our DFT code", "energy_above_hull_meV_per_atom": 33, "magnetic_order": "none"}, "run_times": {"this_property": ["Our DFT code, r²SCAN single point with Bader charges (8 atoms, 1,125 k-points): 18 s on 4 vCPUs (AMD EPYC)."]}}